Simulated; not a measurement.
{"formula": "La3ScO6", "space_group": "Cmc2_1", "property": "lattice thermal conductivity", "of": {"temperature_K": 600}, "method": {"name": "the phonons' Boltzmann equation with three-phonon, four-phonon and isotope scattering, and wave-like tunnelling between branches, on forces from r²SCAN", "program": "The DFT code, phono3py 4.13 and FourPhonon 1.3, with our own scripts for the force constants", "known_error": "In our test of r²SCAN near 300 K on 7 crystals with such strongly damped phonons, it was typically a factor of 1.4 from the measured value, and mostly too low."}, "notes": ["The crystal is taken as perfectly ordered, and any mixing of its elements on one kind of site, as in a solid solution, would usually lower the conductivity, and greatly if their masses differ widely.", "The conductivity is a mean over directions, for the perfect lattice as it is at 0 K, whether or not that survives to this temperature.", "The force constants were fitted to the forces in 70 randomly displaced supercells, with Born charges found by perturbation theory with r²SCAN.", "The strongest bonds set the cubic forces' share, which says little of a loosely held atom.", "The carriers' medians are weighted by the heat that each mode carries, and that of the free path needn't be the product of the other two. These medians follow whichever modes still carry the heat, so more scattering can raise them.", "Branches are counted from the lowest at each wavevector.", "The phonons' mesh has 270 wavevectors, and a listed mode's share of the heat is that of all its equivalent wavevectors together. The modes nearest Γ also stand for the longer waves that the mesh misses, so their shares, and those of the lowest frequencies, depend on the mesh.", "Tunnelling between branches is in the conductivity, and is left out of the shares of the heat and of the medians.", "The grains' walls are taken to scatter every phonon. The values by axis within one grain have the bulk crystal's tunnelling.", "An element's sites are numbered in the order in which the structure lists them.", "Wavevectors q are in the reciprocal axes of the conventional cell. After ≡ comes the shortest equivalent one.", "The remaining notes are on the crystal's structure and ground state.", "The gap in r²SCAN is typically 20 to 30% too narrow, by our tests."], "caution": "Some of these results are doubtful; see the notes after them.", "values": {"conductivity_W_per_m_K": 1.6, "conductivity_by_axis_W_per_m_K": {"a": 1.6, "b": 1.3, "c": 2.0}, "isotopically_pure_conductivity_W_per_m_K": 1.6, "conductivity_in_100_nm_grains_W_per_m_K": 1.4, "conductivity_by_axis_within_one_100_nm_grain_W_per_m_K": {"a": 1.4, "b": 1.2, "c": 1.7}, "frequency_below_which_heat_is_carried_in_100_nm_grains_cm-1": {"50%": 53, "90%": 268}, "percent_of_heat_by_the_lowest_three_branches_in_100_nm_grains": 65, "lattice_thermal_diffusivity_mm2_per_s": 0.68, "isochoric_heat_capacity_MJ_per_m3_K": 2.42, "heat_carriers": {"median_free_path_nm": 14, "median_speed_km_per_s": 2.6, "median_lifetime_ps": 4.6, "percent_of_heat_capacity_that_carries_half_the_heat": 0.49}, "frequency_below_which_heat_is_carried_cm-1": {"50%": 48, "90%": 206}, "percent_of_heat_by_frequency_cm-1": {"0 to 50": 50, "50 to 100": 29, "100 to 150": 7, "150 to 200": 3, "200 to 250": 2, "250 to 300": 2, "300 to 350": 2, "350 to 400": 1, "over 400": 4}, "percent_of_heat_by_branch": {"1": 18, "2": 32, "3": 22, "4": 5, "5": 2, "6": 1, "7 to 60": 21}, "modes_that_carry_the_most_heat": [{"branch": 3, "at": "q = (0, 0, 1/9)", "equivalent_wavevectors": 2, "frequency_cm-1": 41, "speed_km_per_s": 6.3, "lifetime_ps": 13, "percent_of_heat": 6.9}, {"branch": 2, "at": "q = (1/5, 0, 1/9)", "equivalent_wavevectors": 4, "frequency_cm-1": 31, "speed_km_per_s": 3.2, "lifetime_ps": 16, "percent_of_heat": 4.1}, {"branch": 3, "at": "q = (1/5, 0, 0)", "equivalent_wavevectors": 2, "frequency_cm-1": 40, "speed_km_per_s": 5.5, "lifetime_ps": 8.0, "percent_of_heat": 3.7}, {"branch": 3, "at": "q = (1/5, 0, 1/9)", "equivalent_wavevectors": 4, "frequency_cm-1": 53, "speed_km_per_s": 5.3, "lifetime_ps": 5.1, "percent_of_heat": 3.7}, {"branch": 2, "at": "q = (1/5, 1/3, 0)", "equivalent_wavevectors": 4, "frequency_cm-1": 35, "speed_km_per_s": 2.9, "lifetime_ps": 11, "percent_of_heat": 3.0}, {"branch": 2, "at": "q = (0, 0, 1/9)", "equivalent_wavevectors": 2, "frequency_cm-1": 17, "speed_km_per_s": 2.7, "lifetime_ps": 32, "percent_of_heat": 2.9}, {"branch": 2, "at": "q = (0, 1/3, 1/9)", "equivalent_wavevectors": 4, "frequency_cm-1": 37, "speed_km_per_s": 3.2, "lifetime_ps": 8.7, "percent_of_heat": 2.9}, {"branch": 1, "at": "q = (1/5, 1/3, 1/9)", "equivalent_wavevectors": 8, "frequency_cm-1": 38, "speed_km_per_s": 2.7, "lifetime_ps": 6.8, "percent_of_heat": 2.8}], "heat_capacity_weighted_anharmonic_linewidth_percent_of_frequency": 6.4, "cubic_forces_at_classical_thermal_displacements_percent_of_harmonic": 22, "four_phonon_percent_of_heat_carrying_phonons_scattering": 14, "tunnelling_percent_of_conductivity": 37}, "structure": {"cell": {"a": 9.439, "b": 11.848, "c": 5.83}, "sites": [["La", "4a", 0, 0.1046, 0], ["La", "8b", 0.1948, 0.393, 0.0387], ["Sc", "4a", 0, 0.3117, 0.5695], ["O", "4a", 0, 0.284, 0.2276], ["O", "4a", 0, 0.4599, 0.7304], ["O", "8b", 0.1539, 0.239, 0.7431], ["O", "8b", 0.1598, 0.0124, 0.2714]], "relaxed_in": "r²SCAN", "starting_structure": "a calculated one from the Alexandria database"}, "ground_state": {"method": "r²SCAN", "program": "dft", "energy_above_hull_meV_per_atom": 62, "magnetic_order": "none"}, "notes_on_the_results": {"notes": ["The conductivity would be 11% higher without four-phonon scattering, and unchanged in the relaxation-time approximation.", "Our own correction for the longest sound waves, which phono3py's mesh samples poorly, gives 11% of the conductivity.", "Tunnelling isn't calculated again for the mean values without four-phonon scattering, with one isotope of each element and in grains, but is held at 0.60 W/(m K).", "By the fitted force constants, the lowest optical mode at Γ is 67 cm⁻¹, with 85% of its kinetic energy on La (68% on La2 and 17% on La1); and the lowest mode of the waves that double the cell, at the zone-boundary point q = (1, 0, 0) ≡ (0, 1, 0), is 51 cm⁻¹, with 77% of its kinetic energy on La (76% on La2) and 15% on O.", "At 600 K its phonons are strongly damped. Heat then also shifts their frequencies, which is left out, and can change the value by a third or more.", "A separate calculation of its harmonic spectrum, by frozen waves, found no imaginary mode at its own wavevectors.", "The remaining notes are on the crystal's structure and ground state.", "Another structure of this formula, one from the Materials Project in space group R-3, lies 18 meV per atom below the crystal."]}, "run_times": {"this_property": ["Drawing of randomly displaced supercells: 2 s on 4 vCPUs (AMD EPYC).", "r²SCAN single point, 64 runs: from 12 s (60 atoms, 6 k-points) to 51 s (100 atoms, 6 k-points) on 16 vCPUs (AMD EPYC), summing to 24 min.", "r²SCAN single point, 10 runs: from 25 s (60 atoms, 3 k-points) to 42 s (80 atoms, 2 k-points) on 4 vCPUs (AMD EPYC), summing to 5.9 min.", "r²SCAN DFPT permittivity and Born charges with their ground state (20 atoms, 32 k-points, further k-points of its own for the field's response): 15 s on 16 vCPUs (AMD EPYC).", "phono3py and FourPhonon, phonon Boltzmann transport with three-phonon scattering and randomly sampled four-phonon processes, after a fit of force constants to given forces (20 atoms, 270 three-phonon q-points): 5.6 min on 16 vCPUs (AMD EPYC).", "Together these used 8.3 vCPU-hours."]}}